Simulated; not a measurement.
{"material": "amorphous SiO₂/largely crystalline HfO₂ with an oxide layer of 50% Mg and 50% Y", "family": "dipole layers between amorphous silica and largely crystalline hafnia", "design": {"dopant": "Mg", "codopant": "Y", "share": 50}, "added_cations_1e14_per_cm2": {"Mg": 3.63, "Y": 3.63}, "method": "Learned potentials made this structure. NEP89 quenched the two films, and PET-MAD relaxed them, and then, with every mass set to 25 u, melted the middle of the stack at 5000 K, held it at 3200 K for 4.5 ps, cooled it to 1400 K in 9 ps and then to 100 K, and relaxed it. r²SCAN at 500 eV (PAW, Γ point, dipole correction) then relaxed it for up to 12 steps, towards 0.12 eV/Å. Atoms tagged 0 stayed where the potentials put them, and those tagged 2 moved as one body. The undoped stacks' and crystalline oxides' values were calculated beforehand in the DFT code, with the same PAW files. A threshold shift is the vacuum step of a blank, which is the same stack with a layer of HfO₂, less this stack's.", "check_against_measurements": "This method missed its check: for six elements, differences between mean shifts were 0.32 V off, where 0.25 was allowed and predicting no change gives 0.44. That supports a large change's direction, and not its size. The other quantities are unchecked. Measured with Y alone, in other stacks: −0.14 V for 0.1 nm of its oxide, and −0.22 V for 0.7 nm (Zheng et al., IEEE Transactions on Electron Devices, 2022).", "limits": "There is no silicon channel, gate metal or fixed charge, and the layer was put at the interface by hand. The potentials have no explicit long-range electrostatics. PET-MAD's energies favour large dipoles more than r²SCAN's do, so it probably exaggerates differences between layers. The slab's free faces can set its gap. The melt's height is fixed by an assumed volume for each oxide, which the added thickness mostly repeats.", "note": "This is one small glass. Its step scatters from glass to glass by 0.6 to 1.2 V, depending on the layer, so only the mean of many is a prediction. A state's shares are as the DFT code divides it among the atoms, and another division would give other shares.", "zero_of_the_shifts": "The blank only adds HfO₂ to HfO₂, which should shift nothing, yet its vacuum step lies 0.26 ± 0.05 V from that of the stack with no layer, for an unknown cause. So the zero of these shifts is unsure by about that much, and those from the blank were mostly more negative than the measured ones.", "threshold_shift_of_all_cells_V": {"mean": -0.422, "standard_error": 0.072, "cells": 128, "mean_from_the_stack_with_no_layer": -0.158}, "r2SCAN": {"vacuum_step_hafnia_less_silica_eV": -0.724, "slab_gap_eV": 4.33, "highest_filled_state_shares": {"O": 0.95, "Si": 0.0, "Hf": 0.05, "Y": 0.0, "Mg": 0.0}, "lowest_empty_state_shares": {"O": 0.57, "Si": 0.07, "Hf": 0.05, "Y": 0.26, "Mg": 0.05}, "threshold_shift_V": -1.22, "largest_force_left_eV_per_angstrom": 0.09, "dopants": {"Mg": {"effective_coordination_number": 4.12, "oxygen_bond_angstrom": 2.006, "share_of_its_oxygens_on_Si": 0.31, "share_of_its_oxygens_on_Hf": 0.69}, "Y": {"effective_coordination_number": 4.52, "oxygen_bond_angstrom": 2.192, "share_of_its_oxygens_on_Si": 0.44, "share_of_its_oxygens_on_Hf": 0.56}}, "Si_O_Si_bridges": 44, "oxygens_on_one_Si": 8, "O_O_bonds": 0}, "structure_from_the_learned_potentials": {"cell_angstrom": [10.5, 10.5, 29.0], "elements": "O O O O O Si Si O Si Si Si Si O O O O O O Si O O O Si O Si Si O Si Si O O O O O O Si O O O O Si O O O O Si Si Si O O O Si Si Si O O O O O O O Si O O O Si O O Si Si O O Hf Hf O Hf Hf O Hf O O O O O Hf O O O O Hf O O Hf Hf Hf Hf Hf O Hf O O Hf Hf O O O O O O O O Hf O O Hf O Hf O O O O O Hf O O Hf O O O O O Hf O O O O Hf O Hf O O O Hf O O Y O O Mg O Mg O O O O O Y O Mg Y Mg Y", "tags": "111000101010110100111100010011000101110011101011010100111101110001110000212121122211121111122121111122212111222222222221211111122122211121121222111111111111111111", "positions_angstrom": [[7.318, 0.755, 9.92], [1.076, 7.927, 9.844], [7.509, 9.675, 12.802], [3.056, 2.138, 5.554], [9.836, 2.84, 7.847], [6.588, 8.017, 8.803], [6.808, 8.286, 13.212], [6.633, 6.939, 7.599], [2.659, 8.258, 9.591], [5.746, 5.693, 7.111], [6.547, 3.755, 12.553], [9.728, 3.36, 6.292], [9.26, 9.847, 10.832], [2.481, 4.745, 13.358], [7.892, 8.933, 8.649], [2.862, 2.749, 11.654], [4.562, 0.267, 6.721], [6.863, 2.815, 7.787], [7.743, 6.301, 11.164], [0.038, 2.396, 14.635], [9.005, 1.189, 12.812], [6.723, 7.178, 10.21], [1.737, 2.535, 6.388], [1.404, 1.349, 7.464], [3.181, 6.99, 6.967], [0.349, 6.473, 10.156], [0.522, 5.616, 8.796], [4.098, 9.515, 7.588], [9.036, 10.09, 12.439], [3.658, 10.182, 13.297], [2.936, 9.624, 8.739], [5.341, 8.984, 8.477], [10.031, 4.957, 6.418], [10.07, 9.352, 13.387], [1.696, 6.51, 6.566], [1.373, 2.199, 11.331], [3.342, 8.639, 11.03], [2.142, 7.384, 13.387], [3.284, 7.019, 8.601], [5.412, 4.876, 8.473], [4.355, 9.494, 12.004], [0.82, 1.738, 9.891], [7.285, 4.754, 11.442], [1.871, 3.975, 7.156], [1.106, 1.005, 12.505], [6.883, 3.196, 6.192], [1.455, 6.004, 12.968], [10.353, 1.989, 13.102], [3.531, 8.483, 6.465], [0.088, 5.761, 13.769], [0.426, 2.668, 5.432], [3.502, 3.545, 12.98], [5.512, 3.273, 8.587], [0.095, 1.511, 8.419], [9.255, 6.496, 10.577], [7.592, 6.944, 12.687], [0.208, 3.16, 12.021], [1.223, 5.848, 11.35], [6.562, 4.777, 6.062], [5.112, 0.17, 11.168], [5.35, 8.338, 12.563], [8.473, 10.218, 9.448], [9.449, 0.382, 8.321], [4.343, 6.039, 6.387], [8.344, 2.953, 5.584], [6.135, 1.377, 10.834], [5.454, 2.612, 10.033], [6.637, 2.168, 12.157], [0.892, 5.282, 7.257], [4.426, 1.811, 6.345], [4.299, 2.592, 7.768], [5.72, 2.302, 5.497], [7.303, 1.752, 23.138], [0.319, 2.716, 19.414], [2.05, 0.608, 23.558], [0.279, 7.969, 19.387], [3.802, 1.758, 23.138], [3.819, 9.317, 17.896], [9.04, 0.153, 18.221], [2.047, 5.862, 23.566], [0.3, 3.012, 21.559], [9.05, 8.302, 23.507], [5.585, 9.408, 19.835], [3.84, 6.496, 17.964], [3.748, 2.687, 19.43], [5.555, 0.608, 23.561], [4.953, 4.154, 12.565], [7.282, 3.861, 17.9], [0.299, 1.327, 17.758], [7.266, 2.699, 19.527], [7.267, 9.319, 17.76], [0.298, 5.537, 21.751], [3.798, 7.012, 23.135], [2.073, 0.059, 18.097], [9.051, 9.669, 22.029], [5.54, 5.339, 18.188], [7.282, 7.991, 19.362], [5.579, 4.13, 19.892], [9.052, 5.338, 18.193], [0.272, 4.008, 17.881], [9.048, 5.86, 23.568], [0.299, 1.755, 23.138], [5.552, 9.673, 22.033], [5.462, 1.584, 19.666], [5.55, 5.864, 23.565], [2.049, 9.41, 19.825], [7.285, 6.49, 17.69], [2.045, 4.114, 19.866], [7.303, 0.287, 21.74], [5.55, 3.05, 23.513], [9.051, 3.046, 23.521], [2.049, 9.676, 22.029], [2.047, 8.303, 23.501], [0.299, 8.263, 21.548], [7.301, 7.009, 23.138], [0.299, 0.29, 21.743], [9.05, 4.419, 22.046], [7.31, 3.01, 21.559], [5.546, 8.304, 23.507], [3.747, 1.318, 17.748], [3.801, 8.264, 21.549], [2.033, 6.914, 19.655], [2.06, 5.407, 18.196], [5.619, 6.869, 19.646], [9.03, 4.135, 19.881], [5.446, 0.179, 18.158], [8.874, 4.886, 16.142], [7.305, 8.259, 21.551], [3.799, 5.536, 21.752], [2.025, 1.557, 19.578], [3.804, 0.29, 21.745], [5.55, 4.424, 22.043], [2.052, 3.049, 23.513], [5.757, 0.664, 15.927], [7.248, 1.328, 17.989], [5.583, 4.903, 16.104], [0.298, 7.011, 23.135], [8.991, 6.882, 19.603], [3.822, 7.964, 19.416], [9.049, 0.603, 23.559], [8.981, 9.395, 19.856], [7.302, 5.536, 21.751], [2.047, 4.422, 22.042], [3.802, 3.012, 21.556], [1.98, 0.052, 15.734], [1.668, 9.359, 13.789], [2.186, 5.084, 16.209], [0.236, 9.349, 17.892], [3.863, 0.816, 15.08], [7.192, 3.884, 14.038], [0.173, 0.884, 15.86], [0.272, 6.5, 17.88], [6.861, 8.121, 14.818], [3.85, 3.969, 17.911], [3.679, 2.716, 14.39], [9.087, 1.603, 19.656], [7.244, 5.889, 15.236], [8.738, 0.571, 16.064], [7.238, 9.77, 15.803], [7.282, 2.445, 16.033], [3.809, 4.148, 15.875], [0.357, 4.482, 15.411]]}, "structure_after_r2SCAN": {"cell_angstrom": [10.5, 10.5, 29.0], "elements": "O O O O O Si Si O Si Si Si Si O O O O O O Si O O O Si O Si Si O Si Si O O O O O O Si O O O O Si O O O O Si Si Si O O O Si Si Si O O O O O O O Si O O O Si O O Si Si O O Hf Hf O Hf Hf O Hf O O O O O Hf O O O O Hf O O Hf Hf Hf Hf Hf O Hf O O Hf Hf O O O O O O O O Hf O O Hf O Hf O O O O O Hf O O Hf O O O O O Hf O O O O Hf O Hf O O O Hf O O Y O O Mg O Mg O O O O O Y O Mg Y Mg Y", "tags": "111000101010110100111100010011000101110011101011010100111101110001110000212121122211121111122121111122212111222222222221211111122122211121121222111111111111111111", "positions_angstrom": [[7.308, 0.704, 9.97], [0.99, 7.963, 9.725], [7.402, 9.72, 12.624], [3.056, 2.138, 5.554], [9.836, 2.84, 7.847], [6.588, 8.017, 8.803], [6.684, 8.331, 13.013], [6.633, 6.939, 7.599], [2.588, 8.259, 9.555], [5.746, 5.693, 7.111], [6.464, 3.763, 12.456], [9.728, 3.36, 6.292], [9.286, 9.76, 10.811], [2.509, 4.822, 13.271], [7.892, 8.933, 8.649], [2.855, 2.811, 11.496], [4.562, 0.267, 6.721], [6.863, 2.815, 7.787], [7.74, 6.278, 11.125], [-0.265, 2.353, 14.456], [8.916, 1.314, 12.402], [6.718, 7.146, 10.175], [1.737, 2.535, 6.388], [1.404, 1.349, 7.464], [3.181, 6.99, 6.967], [0.333, 6.498, 10.12], [0.522, 5.616, 8.796], [4.098, 9.515, 7.588], [8.93, 10.19, 12.357], [3.536, 10.184, 13.234], [2.936, 9.624, 8.739], [5.341, 8.984, 8.477], [10.031, 4.957, 6.418], [9.884, 9.693, 13.538], [1.696, 6.51, 6.566], [1.374, 2.24, 11.259], [3.135, 8.682, 11.034], [1.933, 7.378, 13.422], [3.284, 7.019, 8.601], [5.412, 4.876, 8.473], [4.217, 9.536, 11.926], [0.823, 1.717, 9.855], [7.297, 4.725, 11.385], [1.871, 3.975, 7.156], [1.059, 1.067, 12.419], [6.883, 3.196, 6.192], [1.366, 5.985, 12.9], [10.245, 2.044, 12.906], [3.531, 8.483, 6.465], [-0.073, 5.615, 13.464], [0.426, 2.668, 5.432], [3.472, 3.601, 12.817], [5.512, 3.273, 8.587], [0.095, 1.511, 8.419], [9.252, 6.491, 10.563], [7.513, 6.977, 12.607], [0.214, 3.231, 11.888], [1.302, 5.925, 11.257], [6.562, 4.777, 6.062], [4.974, 0.205, 11.076], [5.257, 8.355, 12.31], [8.483, 10.202, 9.449], [9.449, 0.382, 8.321], [4.343, 6.039, 6.387], [8.344, 2.953, 5.584], [6.085, 1.346, 10.823], [5.474, 2.612, 10.021], [6.505, 2.143, 12.177], [0.892, 5.282, 7.257], [4.426, 1.811, 6.345], [4.299, 2.592, 7.768], [5.72, 2.302, 5.497], [6.774, 1.824, 22.807], [-0.184, 2.783, 19.083], [1.522, 0.681, 23.226], [-0.222, 8.086, 19.074], [3.274, 1.831, 22.807], [3.318, 9.412, 17.599], [8.546, 0.249, 17.939], [1.518, 5.934, 23.234], [-0.229, 3.084, 21.228], [8.522, 8.374, 23.176], [5.064, 9.48, 19.54], [3.288, 6.609, 17.651], [3.244, 2.789, 19.082], [5.026, 0.68, 23.23], [4.902, 4.226, 12.372], [6.77, 3.936, 17.471], [-0.216, 1.401, 17.4], [6.761, 2.831, 19.181], [6.759, 9.394, 17.506], [-0.231, 5.61, 21.42], [3.269, 7.084, 22.804], [1.573, 0.158, 17.759], [8.522, 9.742, 21.698], [4.985, 5.456, 17.864], [6.753, 8.056, 19.076], [5.07, 4.214, 19.542], [8.555, 5.486, 17.921], [-0.267, 4.107, 17.587], [8.519, 5.932, 23.237], [-0.229, 1.827, 22.807], [5.023, 9.745, 21.701], [4.941, 1.681, 19.35], [5.021, 5.936, 23.234], [1.506, 9.496, 19.486], [6.752, 6.585, 17.44], [1.532, 4.188, 19.538], [6.774, 0.359, 21.409], [5.021, 3.123, 23.181], [8.522, 3.119, 23.19], [1.521, 9.748, 21.698], [1.518, 8.375, 23.17], [-0.23, 8.336, 21.217], [6.772, 7.081, 22.806], [-0.23, 0.362, 21.412], [8.521, 4.491, 21.715], [6.781, 3.082, 21.228], [5.018, 8.377, 23.176], [3.269, 1.414, 17.377], [3.272, 8.336, 21.218], [1.521, 6.996, 19.385], [1.536, 5.513, 17.911], [5.068, 6.95, 19.34], [8.468, 4.218, 19.553], [4.95, 0.248, 17.9], [8.515, 5.302, 15.888], [6.776, 8.331, 21.22], [3.27, 5.609, 21.421], [1.533, 1.647, 19.223], [3.275, 0.362, 21.414], [5.021, 4.497, 21.712], [1.523, 3.122, 23.182], [5.304, 0.653, 15.711], [6.757, 1.393, 17.733], [4.983, 5.192, 15.788], [-0.23, 7.083, 22.804], [8.481, 6.987, 19.325], [3.286, 8.051, 19.109], [8.52, 0.676, 23.228], [8.494, 9.485, 19.538], [6.773, 5.608, 21.42], [1.518, 4.495, 21.71], [3.273, 3.084, 21.225], [1.594, 0.084, 15.519], [1.532, 9.379, 13.656], [1.613, 5.204, 15.916], [-0.278, 9.436, 17.519], [3.458, 0.937, 15.038], [6.993, 3.926, 13.972], [-0.356, 0.654, 15.492], [-0.22, 6.619, 17.63], [6.568, 8.198, 14.603], [3.33, 4.076, 17.561], [3.58, 2.76, 14.208], [8.594, 1.701, 19.349], [6.756, 6.011, 15.074], [8.2, 0.621, 15.762], [6.75, 9.803, 15.6], [6.746, 2.38, 15.739], [3.271, 4.398, 15.488], [-0.192, 4.462, 15.221]]}, "run_times": ["melt and quench of 2 cells with the learned potential PET-MAD, 64 runs (162 atoms): 3,751 to 5,517 s each on 4 vCPUs (AMD EPYC).", "r²SCAN relaxation, 128 runs (162 atoms): 134 to 1,151 s each on 16 vCPUs (AMD EPYC, Intel Xeon).", "HSE06 single point, 4 runs (162 atoms): 426 to 586 s each on 16 vCPUs (AMD EPYC)."]}